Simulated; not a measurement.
{"formula": "Fe4Ni5", "space_group": "I4/mmm", "property": "magnetocrystalline anisotropy and orbital moments", "method": {"name": "r²SCAN with spin–orbit coupling, in the projected form, by second variation, summed by tetrahedra, without the spins' canting", "program": "dft", "known_error": "On 20 ferromagnetic metals in our tests, given their measured structures and orders, it had the measured easy direction for 16 and the anisotropy constant within a factor of two for 10, but another order can reverse its sign. r²SCAN has no unique form for spins that can tilt. On 60 random magnets with small cells, in the DFT code but with smearing, older PAW data and coarser k-meshes, the spin–orbit part in its multicollinear form, which we trust less, differed from the projected form's by a median of 21%, and had the other sign for 6."}, "notes": ["The anisotropy field is 2K/M, the magnetic hardness is √(K/μ₀M²), and the bound on the energy product is for a coercivity as large as that field.", "The anisotropy is for 0 K, and includes the dipolar energy. We haven't tested the orbital moments against measurements.", "An element's sites are numbered as they come in the structure.", "The remaining notes are on the crystal's structure and ground state.", "r²SCAN puts the magnetic metals Cr, Fe and Co too low in energy beside many of their compounds, so one that has been made can seem unstable, most of all where that element is among its competing phases.", "r²SCAN can give a metal moments that are too large, or that the real one lacks, and can choose the wrong order."], "caution": "The crystal's structure or ground state is in some doubt; see the notes after the results.", "values": {"anisotropy_constant_MJ_per_m3": 0.6, "anisotropy_energy_meV_per_magnetic_atom": 0.042, "easy_axis": "c", "direction_is_clear_of_the_k_point_error": true, "anisotropy_field_T": 0.83, "magnetic_hardness_parameter": 0.48, "bound_on_the_energy_product_kJ_per_m3": 652, "spin_magnetisation_T": 1.82, "orbital_moments_μB": {"spins along c": {"Fe": 0.056, "Ni1": 0.042, "Ni2": 0.049}, "spins along a": {"Fe": 0.055, "Ni1": 0.044, "Ni2": 0.05}}}, "structure": {"cell": {"a": 7.621, "c": 3.467}, "sites": [["Fe", "8i", 0.3248, 0, 0], ["Ni", "2a", 0, 0, 0], ["Ni", "8h", 0.3354, 0.3354, 0]], "relaxed_in": "r²SCAN", "starting_structure": "a calculated one from the Alexandria database"}, "ground_state": {"method": "r²SCAN", "program": "dft", "energy_above_hull_meV_per_atom": 30, "magnetic_order": "ferromagnetic"}, "notes_on_the_results": {"notes": ["Spin–orbit coupling is added to the collinear state by second variation. In r²SCAN the spin moments within atomic spheres are Fe 3.06, Ni1 0.83, Ni2 0.85 μB. The magnetic atoms are taken to be those of Fe, Ni1 and Ni2.", "The easy axis is c. Spins at right angles to it, along a, cost 0.042 meV per magnetic atom more, so K = 0.60 MJ/m³, to within about 0.15 from the k-points and how they are summed.", "In meV per magnetic atom, the energy along a less that along c is made of +0.0147 from spin–orbit coupling in second variation with smearing, +0.0212 from removing the smearing and +0.0061 from the dipolar fields between the atoms (without a sample's shape). Half the change in each element's spin–orbit energy is Fe +0.0088, Ni +0.0056. That splits what two elements cause together equally between them, and would add up to the first part if second order were exact. The shares leave out what removing the smearing adds, so they are at best a rough guide to which element causes the anisotropy.", "Orbital moments are means over a site's atoms, projected on orthogonalised (Löwdin) atomic orbitals, in second variation, and positive where parallel to the atom's spin.", "The dipolar part is summed over the spin density of the run without spin–orbit coupling. It leaves out each atom's field on itself, taking an atom to be all the points that lie nearest to it. With touching spheres as the atoms, it would be +0.0060 meV per magnetic atom, in place of +0.0061.", "In its projected form, r²SCAN sees the spin density only along the direction that is being tested, so a tilt of the spins away from that direction has no exchange field. Symmetry lets the spins cant when they lie along some of these directions. The projected form leaves out the energy of that canting, which can exceed the whole anisotropy, and reverse its sign.", "The finest k-mesh has 10,125 points. The directions' energies are summed on it by tetrahedra, which have no smearing but converge more slowly with the k-mesh. The density, the spin and orbital moments and the elements' shares have a Gaussian smearing of 0.1 eV. The PAW data and the cutoff, of 561 eV, are the defaults of the DFT code.", "The remaining notes are on the crystal's structure and ground state.", "The crystal's relaxation moved far from the starting structure.", "The crystal's relaxation began in space group I4/m with 9 atoms in the primitive cell, and ended within 0.03 Å of the higher symmetry of space group I4/mmm."]}, "run_times": {"this_property": ["r²SCAN single point (9 atoms, 375 k-points, spin-polarised): 13 s on 4 vCPUs (Intel Xeon).", "NumPy and SciPy, dipolar sum over the spin density: 3 s on 4 vCPUs (Intel Xeon).", "r²SCAN single point with force-theorem magnetic anisotropy, continued from the converged state, 2 runs (9 atoms, 375 k-points, spin-polarised): 2.9 min (3,000-point k-mesh for the non-self-consistent bands) and 6.5 min (10,125-point k-mesh for the non-self-consistent bands) on 4 vCPUs (Intel Xeon).", "Together these used 38 vCPU-minutes."]}}